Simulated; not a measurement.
{"formula": "Fe2Si", "space_group": "P4/mmm", "property": "magnetocrystalline anisotropy and orbital moments", "method": {"name": "r²SCAN with spin–orbit coupling, in the projected form, by second variation, summed by tetrahedra", "program": "dft", "known_error": "On 20 ferromagnetic metals in our tests, given their measured structures and orders, it had the measured easy direction for 16 and the anisotropy constant within a factor of two for 10, but another order can reverse its sign. r²SCAN has no unique form for spins that can tilt. On 60 random magnets with small cells, in the DFT code but with smearing, older PAW data and coarser k-meshes, the spin–orbit part in its multicollinear form, which we trust less, differed from the projected form's by a median of 21%, and had the other sign for 6. In the projected form, second variation came within 10% of self-consistent runs for 56 of the 58 of those that had both."}, "notes": ["These values belong to the calculated collinear order, which may well not be the real one, and another order would have others.", "In the calculated order, spins are parallel out to 4.87 Å, and opposed in all of the Fe3–Fe3 pairs at 5.37 Å and in none of the Fe2–Fe2 pairs at 5.57 Å. An element's sites are numbered as they come in the structure. The real crystal's pattern can be another.", "Spin–orbit coupling is added to the collinear state by second variation. In r²SCAN the spin moments within atomic spheres are Fe2 ±2.87, Fe3 ±1.63, Si ±0.05 μB.", "The anisotropy is for 0 K, and includes the dipolar energy. We haven't tested the orbital moments against measurements.", "The remaining notes are on the crystal's structure and ground state.", "r²SCAN puts the magnetic metals Cr, Fe and Co too low in energy beside many of their compounds, so one that has been made can seem unstable, most of all where that element is among its competing phases.", "r²SCAN can give a metal moments that are too large, or that the real one lacks, and can choose the wrong order."], "caution": "The crystal's structure or ground state is in some doubt; see the notes after the results.", "values": {"anisotropy_constant_MJ_per_m3": -0.56, "anisotropy_energy_meV_per_magnetic_atom": -0.074, "easy_plane_at_right_angles_to": "c", "direction_is_clear_of_the_k_point_error": true, "orbital_moments_μB": {"spins along c": {"Fe2": 0.046, "Fe3": 0.034}, "spins along a": {"Fe2": 0.044, "Fe3": 0.037}}}, "structure": {"cell": {"a": 2.787, "c": 8.231}, "sites": [["Fe", "1a", 0, 0, 0], ["Fe", "1d", 0.5, 0.5, 0.5], ["Fe", "2g", 0, 0, 0.3259], ["Si", "2h", 0.5, 0.5, 0.1663]], "relaxed_in": "r²SCAN", "starting_structure": "a calculated one from the Alexandria database"}, "ground_state": {"method": "r²SCAN", "program": "dft", "energy_above_hull_meV_per_atom": 83, "magnetic_order": "antiferromagnetic", "kind_of_order_is_decided_in_this_method": null}, "notes_on_the_results": {"notes": ["The spins lie in the plane at right angles to c. Along c they cost 0.074 meV per magnetic atom more, so K = −0.56 MJ/m³, to within about 0.02 from the k-points and how they are summed.", "In meV per magnetic atom, the energy along a less that along c is made of +0.036 from spin–orbit coupling in second variation with smearing, −0.005 from removing the smearing and −0.106 from the dipolar fields between the atoms (without a sample's shape). Half the change in each element's spin–orbit energy is Fe +0.037, Si +0.001. That splits what two elements cause together equally between them, and would add up to the first part if second order were exact.", "Orbital moments are means over a site's atoms, projected on orthogonalised (Löwdin) atomic orbitals, in second variation, and positive where parallel to the atom's spin.", "The dipolar part is summed over the spin density of the run without spin–orbit coupling. It leaves out each atom's field on itself, taking an atom to be all the points that lie nearest to it. With touching spheres as the atoms, it would be −0.105 meV per magnetic atom, in place of −0.106.", "In its projected form, r²SCAN sees the spin density only along the direction that is being tested, so a tilt of the spins away from that direction has no exchange field.", "The finest k-mesh has 4,056 points. The directions' energies are summed on it by tetrahedra, which have no smearing but converge more slowly with the k-mesh. The density, the spin and orbital moments and the elements' shares have a Gaussian smearing of 0.1 eV. The PAW data and the cutoff, of 561 eV, are the defaults of the DFT code.", "The remaining notes are on the crystal's structure and ground state.", "Another structure of this formula, one from the Materials Project in space group P-3m1, lies 55 meV per atom below the crystal.", "The magnetic order is undecided, since the lowest states are too close to rank with confidence.", "Whether the kind of magnetic order is decided isn't given."]}, "run_times": {"this_property": ["r²SCAN single point (12 atoms, 507 k-points, spin-polarised): 20 s on 4 vCPUs (Intel Xeon).", "NumPy and SciPy, dipolar sum over the spin density: 4 s on 4 vCPUs (Intel Xeon).", "r²SCAN single point with force-theorem magnetic anisotropy, continued from the converged state (12 atoms, 507 k-points, 4,056-point k-mesh for the non-self-consistent bands, spin-polarised): 3.8 min on 4 vCPUs (Intel Xeon).", "Together these used 17 vCPU-minutes."]}}